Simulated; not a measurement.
{"formula": "Lu2FeAl4Ge2", "space_group": "I4/mmm", "property": "plasma frequency and Fermi velocity", "method": {"name": "r²SCAN", "program": "The DFT code and BoltzTraP2 26.3.1", "known_error": "In our tests on 28 metals, its plasma frequencies missed the measured ones by 13% in the median and were mostly too high, most of all in the magnets Fe and FeSn, at 1.7 and 2.6 times the measured."}, "notes": ["BoltzTraP2 interpolated the bands from 2032 irreducible k-points. The sums over the Fermi surface are at 300 K, without spin–orbit coupling. The plasma frequency is Drude's, unscreened. All electrons are taken to have one mean free path λ, which isn't calculated. Correlations that make electrons heavier are left out.", "These are the figures of the magnetic order that is given, and can change much with that order.", "The remaining notes are on the crystal's structure and ground state.", "r²SCAN can give a metal moments that are too large, or that the real one lacks, and can choose the wrong order."], "values": {"plasma_frequency_eV": 2.53, "rms_fermi_velocity_1e5_m_per_s": 3.36, "resistivity_times_mean_free_path_1e-16_ohm_m2": 28.3, "lowest_plasma_frequency_eV": 2.38, "highest_plasma_frequency_eV": 2.59, "resistivity_times_mean_free_path_along_best_axis_1e-16_ohm_m2": 28.0, "resistivity_times_mean_free_path_along_worst_axis_1e-16_ohm_m2": 28.4}, "structure": {"cell": {"a": 4.075, "c": 19.256}, "sites": [["Lu", "4e", 0, 0, 0.1837], ["Fe", "2a", 0, 0, 0], ["Al", "8g", 0, 0.5, 0.0668], ["Ge", "4e", 0, 0, 0.333]], "relaxed_in": "r²SCAN", "starting_structure": "a calculated one, made by putting other elements into a structure from the Materials Project or the Crystallography Open Database and relaxing it with the learned potential PET-OMat"}, "ground_state": {"method": "r²SCAN", "program": "dft", "energy_above_hull_meV_per_atom": 0, "magnetic_order": "antiferromagnetic"}, "notes_on_the_results": {"notes": ["The plasma frequency is 2.59 eV in the ab plane and 2.38 along c, with a root mean square of 2.53. On their own k-mesh, these sums have 0.39 states per eV and atom at the Fermi level.", "The resistivity times λ is 28.4 × 10⁻¹⁶ Ω m² in the ab plane and 28.0 along c, with a harmonic mean of 28.3."]}, "run_times": {"this_property": ["r²SCAN single point with band energies, 12 runs (18 atoms, 280 k-points, spin-polarised): from 47 s (bands at 50 k-points) to 3.3 min (bands at 677 k-points) on 16 vCPUs (Intel Xeon), summing to 23 min.", "BoltzTraP2, band interpolation and Boltzmann transport, 5 runs (18 atoms): from 3 s (12 bands, 50 irreducible k-points) to 33 s (14 bands, 2,032 irreducible k-points) on 4 vCPUs, summing to 54 s.", "Together these used 6.1 vCPU-hours."]}}